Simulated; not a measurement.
{"series": "the reactions of one O vacancy (at O133, a vacancy of O) in a stack of amorphous HfO₂ on amorphous InGa₃Zn₂O₈, by the reagent", "what_changes": "the reagent", "about": "These values are gathered from the members' own records, and the series may have further members that aren't given here. A pair of members is compared in the methods that have both. The methods disagree on it if two put it in opposite orders, each by more than any stated margin, and it's otherwise too close to tell if one is within that margin. Signs are counted likewise. A percentage is null where the mean size is within the margin. Agreement between methods doesn't show that they're right.", "quantities": [{"quantity": "the barrier from the start, in eV", "methods_and_checks": [{"for": ["H that leaves", "a proton that strips its H"], "about": "Plane-wave PAW DFT, with waves that fade out about a cutoff of 510 eV and end at 561, the one k-point (¼, ¼, ¼) and 0.01 eV of Gaussian smearing. A learned potential proposed each route, and r²SCAN and HSE06 each relaxed its ends and its elastic band, unless a member's note says otherwise. The other hybrids are single points on HSE06's path, and the other functionals on r²SCAN's. Each member has its own lowest route, so the partner atoms can differ, as well as what the series changes. A route has a start and an end. Each is this route's own local minimum, with the reactants or the products side by side, and their lowest form can lie well under it. Against 10 measured activation energies of H₂'s reaction with dangling bonds and of the H's loss, with zero-point terms, HSE06 was 0.35 eV off on average (16% of their size). That missed our marks, but beat predicting no change between like cases. The others' mean misses were: HISS 0.36 eV (17%), r²SCAN 0.39 eV (18%). At the Si and Ge of a channel, its barriers counted from H₂ in the gas were on average 0.33 eV too low (21%), and its energies to free an H atom 0.48 eV too high (18%). Some of the measured barriers count from H₂ dissolved in the oxide, which could move that first error by 0.1 eV (6%) either way. Those are all in Si, SiGe, SiC or SiO₂, and no other material's, passivant's or step's energy was checked."}, {"for": ["H₂"], "about": "Plane-wave PAW DFT, with waves that fade out about a cutoff of 510 eV and end at 561, the one k-point (¼, ¼, ¼) and 0.01 eV of Gaussian smearing. A learned potential proposed each route, and r²SCAN and HSE06 each relaxed its ends and its elastic band, unless a member's note says otherwise. The other hybrids are single points on HSE06's path, and the other functionals on r²SCAN's. Each member has its own lowest route, so the partner atoms can differ, as well as what the series changes. A route has a start and an end. Each is this route's own local minimum, with the reactants or the products side by side, and their lowest form can lie well under it. A site alone was relaxed once from the clean stack's structure, with no search for lower forms. Against 10 measured activation energies of H₂'s reaction with dangling bonds and of the H's loss, with zero-point terms, HSE06 was 0.35 eV off on average (16% of their size). That missed our marks, but beat predicting no change between like cases. The others' mean misses were: HISS 0.36 eV (17%), r²SCAN 0.39 eV (18%). At the Si and Ge of a channel, its barriers counted from H₂ in the gas were on average 0.33 eV too low (21%), and its energies to free an H atom 0.48 eV too high (18%). Some of the measured barriers count from H₂ dissolved in the oxide, which could move that first error by 0.1 eV (6%) either way. Those are all in Si, SiGe, SiC or SiO₂, and no other material's, passivant's or step's energy was checked."}], "members": [{"member": "H that leaves", "note": "The step is H in the O vacancy → the vacancy + H on a nearby anion, in a cell of charge +1. In HSE06 the path passes a well of at least 0.32 eV, so it is more than one step, and only one of its tops was climbed. The two paths differ in whether In32–O233 changes, so some of the functionals' spread may come from that.", "HSE06": 1.21, "HISS": 1.21, "r²SCAN": 1.43}, {"member": "H₂", "note": "The step is the O vacancy + H₂ → 2 H on its cations. In HSE06 the program warned that an end may lie above its minimum, which would make the barrier from it too low. In r²SCAN another route's start, with the reactants placed otherwise, lies 0.51 eV under this one's, so the barrier from there is that much higher.", "HSE06": 0.72, "HISS": 0.74, "r²SCAN": 0.69, "r²SCAN+rVV10": 0.69, "RPBE": 0.76}, {"member": "a proton that strips its H", "note": "The step is H in the O vacancy + H on a nearby anion → the vacancy + H₂, in a cell of charge +2.", "HSE06": 0.7, "HISS": 0.62, "r²SCAN": 0.7}], "agreement": {"margin": 0.05, "all methods": {"on_each_member's_sign": {"agree": 3, "disagree": 0}, "on_each_pair's_order": {"agree": 2, "disagree": 0, "too_close_to_tell": 1}}, "HISS against HSE06": {"on_each_member's_sign": {"agree": 3, "disagree": 0}, "on_each_pair's_order": {"agree": 2, "disagree": 0, "too_close_to_tell": 1}, "mean_difference": -0.02, "mean_absolute_difference_as_percent_of_the_mean_size": 3.8, "mean_absolute_difference_in_changes_between_members_as_percent_of_their_mean_size": 19.6}, "r²SCAN against HSE06": {"on_each_member's_sign": {"agree": 3, "disagree": 0}, "on_each_pair's_order": {"agree": 2, "disagree": 0, "too_close_to_tell": 1}, "mean_difference": 0.0633, "mean_absolute_difference_as_percent_of_the_mean_size": 9.5, "mean_absolute_difference_in_changes_between_members_as_percent_of_their_mean_size": 49.0}}}, {"quantity": "the reverse barrier, in eV", "methods_and_checks": [{"for": ["H that leaves", "a proton that strips its H"], "about": "Plane-wave PAW DFT, with waves that fade out about a cutoff of 510 eV and end at 561, the one k-point (¼, ¼, ¼) and 0.01 eV of Gaussian smearing. A learned potential proposed each route, and r²SCAN and HSE06 each relaxed its ends and its elastic band, unless a member's note says otherwise. The other hybrids are single points on HSE06's path, and the other functionals on r²SCAN's. Each member has its own lowest route, so the partner atoms can differ, as well as what the series changes. A route has a start and an end. Each is this route's own local minimum, with the reactants or the products side by side, and their lowest form can lie well under it. Against 10 measured activation energies of H₂'s reaction with dangling bonds and of the H's loss, with zero-point terms, HSE06 was 0.35 eV off on average (16% of their size). That missed our marks, but beat predicting no change between like cases. The others' mean misses were: HISS 0.36 eV (17%), r²SCAN 0.39 eV (18%). At the Si and Ge of a channel, its barriers counted from H₂ in the gas were on average 0.33 eV too low (21%), and its energies to free an H atom 0.48 eV too high (18%). Some of the measured barriers count from H₂ dissolved in the oxide, which could move that first error by 0.1 eV (6%) either way. Those are all in Si, SiGe, SiC or SiO₂, and no other material's, passivant's or step's energy was checked."}, {"for": ["H₂"], "about": "Plane-wave PAW DFT, with waves that fade out about a cutoff of 510 eV and end at 561, the one k-point (¼, ¼, ¼) and 0.01 eV of Gaussian smearing. A learned potential proposed each route, and r²SCAN and HSE06 each relaxed its ends and its elastic band, unless a member's note says otherwise. The other hybrids are single points on HSE06's path, and the other functionals on r²SCAN's. Each member has its own lowest route, so the partner atoms can differ, as well as what the series changes. A route has a start and an end. Each is this route's own local minimum, with the reactants or the products side by side, and their lowest form can lie well under it. A site alone was relaxed once from the clean stack's structure, with no search for lower forms. Against 10 measured activation energies of H₂'s reaction with dangling bonds and of the H's loss, with zero-point terms, HSE06 was 0.35 eV off on average (16% of their size). That missed our marks, but beat predicting no change between like cases. The others' mean misses were: HISS 0.36 eV (17%), r²SCAN 0.39 eV (18%). At the Si and Ge of a channel, its barriers counted from H₂ in the gas were on average 0.33 eV too low (21%), and its energies to free an H atom 0.48 eV too high (18%). Some of the measured barriers count from H₂ dissolved in the oxide, which could move that first error by 0.1 eV (6%) either way. Those are all in Si, SiGe, SiC or SiO₂, and no other material's, passivant's or step's energy was checked."}], "members": [{"member": "H that leaves", "note": "The step is H in the O vacancy → the vacancy + H on a nearby anion, in a cell of charge +1. In HSE06 the path passes a well of at least 0.32 eV, so it is more than one step, and only one of its tops was climbed. The two paths differ in whether In32–O233 changes, so some of the functionals' spread may come from that.", "HSE06": 1.56, "HISS": 1.46, "r²SCAN": 1.59}, {"member": "H₂", "note": "The step is the O vacancy + H₂ → 2 H on its cations. In HSE06 the program warned that an end may lie above its minimum, which would make the barrier from it too low. In r²SCAN another route's start, with the reactants placed otherwise, lies 0.51 eV under this one's, so the barrier from there is that much higher.", "HSE06": 0.8, "HISS": 0.96, "r²SCAN": 0.71, "r²SCAN+rVV10": 0.7, "RPBE": 0.61}, {"member": "a proton that strips its H", "note": "The step is H in the O vacancy + H on a nearby anion → the vacancy + H₂, in a cell of charge +2.", "HSE06": 0.45, "HISS": 0.69, "r²SCAN": 0.36}], "agreement": {"margin": 0.05, "all methods": {"on_each_member's_sign": {"agree": 3, "disagree": 0}, "on_each_pair's_order": {"agree": 3, "disagree": 0}}, "HISS against HSE06": {"on_each_member's_sign": {"agree": 3, "disagree": 0}, "on_each_pair's_order": {"agree": 3, "disagree": 0}, "mean_difference": 0.1, "mean_absolute_difference_as_percent_of_the_mean_size": 17.8, "mean_absolute_difference_in_changes_between_members_as_percent_of_their_mean_size": 30.6}, "r²SCAN against HSE06": {"on_each_member's_sign": {"agree": 3, "disagree": 0}, "on_each_pair's_order": {"agree": 3, "disagree": 0}, "mean_difference": -0.05, "mean_absolute_difference_as_percent_of_the_mean_size": 7.5, "mean_absolute_difference_in_changes_between_members_as_percent_of_their_mean_size": 10.8}}}, {"quantity": "the reaction energy, in eV", "methods_and_checks": [{"for": ["H that leaves", "a proton that strips its H"], "about": "Plane-wave PAW DFT, with waves that fade out about a cutoff of 510 eV and end at 561, the one k-point (¼, ¼, ¼) and 0.01 eV of Gaussian smearing. A learned potential proposed each route, and r²SCAN and HSE06 each relaxed its ends and its elastic band, unless a member's note says otherwise. The other hybrids are single points on HSE06's path, and the other functionals on r²SCAN's. Each member has its own lowest route, so the partner atoms can differ, as well as what the series changes. A route has a start and an end. Each is this route's own local minimum, with the reactants or the products side by side, and their lowest form can lie well under it. Against 10 measured activation energies of H₂'s reaction with dangling bonds and of the H's loss, with zero-point terms, HSE06 was 0.35 eV off on average (16% of their size). That missed our marks, but beat predicting no change between like cases. The others' mean misses were: HISS 0.36 eV (17%), r²SCAN 0.39 eV (18%). At the Si and Ge of a channel, its barriers counted from H₂ in the gas were on average 0.33 eV too low (21%), and its energies to free an H atom 0.48 eV too high (18%). Some of the measured barriers count from H₂ dissolved in the oxide, which could move that first error by 0.1 eV (6%) either way. Those are all in Si, SiGe, SiC or SiO₂, and no other material's, passivant's or step's energy was checked."}, {"for": ["H₂"], "about": "Plane-wave PAW DFT, with waves that fade out about a cutoff of 510 eV and end at 561, the one k-point (¼, ¼, ¼) and 0.01 eV of Gaussian smearing. A learned potential proposed each route, and r²SCAN and HSE06 each relaxed its ends and its elastic band, unless a member's note says otherwise. The other hybrids are single points on HSE06's path, and the other functionals on r²SCAN's. Each member has its own lowest route, so the partner atoms can differ, as well as what the series changes. A route has a start and an end. Each is this route's own local minimum, with the reactants or the products side by side, and their lowest form can lie well under it. A site alone was relaxed once from the clean stack's structure, with no search for lower forms. Against 10 measured activation energies of H₂'s reaction with dangling bonds and of the H's loss, with zero-point terms, HSE06 was 0.35 eV off on average (16% of their size). That missed our marks, but beat predicting no change between like cases. The others' mean misses were: HISS 0.36 eV (17%), r²SCAN 0.39 eV (18%). At the Si and Ge of a channel, its barriers counted from H₂ in the gas were on average 0.33 eV too low (21%), and its energies to free an H atom 0.48 eV too high (18%). Some of the measured barriers count from H₂ dissolved in the oxide, which could move that first error by 0.1 eV (6%) either way. Those are all in Si, SiGe, SiC or SiO₂, and no other material's, passivant's or step's energy was checked."}], "members": [{"member": "H that leaves", "note": "The step is H in the O vacancy → the vacancy + H on a nearby anion, in a cell of charge +1. In HSE06 the path passes a well of at least 0.32 eV, so it is more than one step, and only one of its tops was climbed. The two paths differ in whether In32–O233 changes, so some of the functionals' spread may come from that.", "HSE06": -0.35, "HISS": -0.25, "r²SCAN": -0.17}, {"member": "H₂", "note": "The step is the O vacancy + H₂ → 2 H on its cations. In HSE06 the program warned that an end may lie above its minimum, which would make the barrier from it too low. In r²SCAN another route's start, with the reactants placed otherwise, lies 0.51 eV under this one's, so the barrier from there is that much higher.", "HSE06": -0.08, "HISS": -0.22, "r²SCAN": -0.03, "r²SCAN+rVV10": -0.01, "RPBE": 0.15}, {"member": "a proton that strips its H", "note": "The step is H in the O vacancy + H on a nearby anion → the vacancy + H₂, in a cell of charge +2.", "HSE06": 0.25, "HISS": -0.06, "r²SCAN": 0.34}], "agreement": {"margin": 0.05, "all methods": {"on_each_member's_sign": {"agree": 1, "disagree": 2}, "on_each_pair's_order": {"agree": 2, "disagree": 0, "too_close_to_tell": 1}}, "HISS against HSE06": {"on_each_member's_sign": {"agree": 2, "disagree": 1}, "on_each_pair's_order": {"agree": 2, "disagree": 0, "too_close_to_tell": 1}, "mean_difference": -0.117, "mean_absolute_difference_as_percent_of_the_mean_size": 80.9, "mean_absolute_difference_in_changes_between_members_as_percent_of_their_mean_size": 68.3}, "r²SCAN against HSE06": {"on_each_member's_sign": {"agree": 2, "disagree": 0, "too_close_to_tell": 1}, "on_each_pair's_order": {"agree": 3, "disagree": 0}, "mean_difference": 0.107, "mean_absolute_difference_as_percent_of_the_mean_size": 47.1, "mean_absolute_difference_in_changes_between_members_as_percent_of_their_mean_size": 21.7}}}]}